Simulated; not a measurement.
{"formula": "PdPt2Zn3", "space_group": "P4/mmm", "property": "orbital make-up of the electronic states", "method": {"name": "r²SCAN, with Löwdin's projections of the states", "program": "our DFT code", "known_error": "In our tests on 61 crystals, our DFT code and VASP agreed within 0.05 eV on a centre and 1 point on a share nine times in ten, but another choice of orbitals often changes a share by 10 to 60% of itself, and typically moves a centre by 0.1 eV, or by 0.3 for an early metal's d and 0.7 for a metal's p."}, "notes": ["Our DFT code projects the states on free atoms' orbitals, made orthogonal by Löwdin's method, and our own script averages over energy, so counts and shares are approximate.", "A shell's centre is the mean energy of the middle 80% of its filled states, over all its element's atoms, and its marks are the means around their 10% and 90% points. Its count includes its share of the bonds, so a formally empty shell has one too.", "In our tests against measurement (in arXiv:1505.05245 and arXiv:2007.11150), r²SCAN put the d states of Zn and Cd 1.6 to 3.2 eV too high.", "Energies are from the Fermi level, and states are counted down to −12 eV, or −17 for Zn 3d. A shell may have gaps between its marks, so its centre is a mean and needn't be a level. Weight in a distant band can pull a mark far out, and the centre too.", "Densities of states are of both spins, and are converged to about 5%, except beside narrow peaks and in dips. Those at the Fermi level are averaged over about 0.1 eV, so beside a steep edge they take in its tail.", "These states are calculated without spin–orbit coupling, which would split Pt 5d."], "caution": "Some of these results are doubtful; see the notes after them.", "values": {"filled_shells": {"Pd 4d": {"electrons_per_atom": 9.6, "centre_eV": -3.19, "lower_mark_eV": -5.4, "upper_mark_eV": -1.8}, "Pt 5d": {"electrons_per_atom": 9.3, "centre_eV": -3.46, "lower_mark_eV": -6.3, "upper_mark_eV": -1.7}, "Zn 3d": {"electrons_per_atom": 10.0, "centre_eV": -7.44, "lower_mark_eV": -7.9, "upper_mark_eV": -6.4}}, "states_at_the_fermi_level_per_eV_per_atom": 0.2, "mean_states_per_eV_per_atom_in_ranges_from_the_fermi_level": {"−1.5 to 0 eV": 0.31, "−0.3 to 0 eV": 0.21, "0 to 0.3 eV": 0.19, "0 to 1.5 eV": 0.26}, "shares_at_the_fermi_level_percent": {"Pt 5d": 22, "Pd 4d": 10, "Zn 3d": 2, "the rest": 65}, "states_at_the_fermi_level_per_eV_per_atom_of_its_element": {"Pd 4d": 0.12, "Pt 5d": 0.13, "Zn 3d": 0.008}}, "structure": {"cell": {"a": 2.868, "c": 10.259}, "sites": [["Pd", "1a", 0, 0, 0], ["Pt", "2g", 0, 0, 0.3313], ["Zn", "1d", 0.5, 0.5, 0.5], ["Zn", "2h", 0.5, 0.5, 0.1649]], "relaxed_in": "r²SCAN", "starting_structure": "a calculated one from the Alexandria database"}, "ground_state": {"method": "r²SCAN", "program": "our DFT code", "energy_above_hull_meV_per_atom": 5, "magnetic_order": "none"}, "notes_on_the_results": {"notes": ["Within 1.5 eV of the Fermi level the density of states, per eV and atom and averaged over about 0.1 eV, is highest (0.62) at the lower end of that range. Within 1.5 eV of the Fermi level it is lowest (0.18) at +0.35 eV.", "The rest of the states lies in shells that aren't named, such as most elements' outer s, or in no orbital, as between the atoms. At the Fermi level it is so large that the named shells are a poor description. Most metals' empty p shells aren't projected on, so their neighbours' counts and shares take in part of that weight."]}, "run_times": {"this_property": ["Our DFT code, r²SCAN single point with density of states (6 atoms, 576 k-points, 3,703-point k-mesh for the density of states): 29 s on 4 vCPUs (AMD EPYC)."]}}